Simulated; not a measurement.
{"material": "amorphous Ag₈Se₉₂", "family": "infrared chalcogenide glasses", "design": {"base": "Se", "second": "Ag", "second_percent": 8, "third": null, "third_percent": 0, "fourth": null, "fourth_percent": 0}, "nominal_atomic_percent": {"Ag": 8.0, "Se": 92.0}, "method": "One cell of this glass, which learned potentials quenched from the melt and DFT then relaxed. One cell's values scatter about the glass's. The melts were cooled under a load, which was chosen to bring six trial glasses near their measured densities. So fast a quench leaves more disorder than a real glass has, and the composition may really crystallise or unmix. VASP then calculated the cells in r²SCAN+rVV10 at one k-point, without spin. A cell counts as relaxed if no force is over 0.15 eV/Å. A learned potential proposes how the ions follow a strain or a field, and directions in which it slides are pinned. That can leave one cell's modulus a fifth too high. The moduli are Voigt's averages, an upper bound. Neighbours are counted within 0.4 Å of the sum of their covalent radii but not across four-membered rings, and their means are over the atoms. The mean bond length averages each kind of bond's median. The formation energy is from the elements' crystals and molecules, whose runs had their own cutoff and k-meshes, with no correction. The electrons' responses are plain r²SCAN's. The spectrum is of independent electrons on a finer mesh, with the empty bands raised by HSE06's shift. Tauc's line is fitted where α is 100,000 to 400,000 per cm. The index is at 1550 nm, from that spectrum alone. The index leaves out the defects' absorption, below the Tauc gap or under 0.25 eV in r²SCAN. A nearly gapless cell's index can be a fifth from the others'.", "check_against_measurements": {"summary": "Against measurements on chalcogenide films and glasses, this method's mean error, and its root-mean-square error in a change, were: density 3% low and 4% (32 cases, and 1 with no value); Young's modulus 14% low and 20% (32 cases); index 7% high and 11% (18 cases); dielectric constant κ 4% high and 24% (8 cases, and 2 with no value); Tauc gap 22% low and 29% (27 cases). Over amorphous materials of all sorts, they were 1% high and 2% for 50 bond lengths, and 1% high and 13% for 53 coordination numbers. Between like materials the Tauc gap did no better than predicting no change. There were too few cases to judge dielectric constant κ. No formation energy or thermal conductivity was compared.", "properties": {"density": {"bar": "met", "least_change_taken_as_resolved": "10%"}, "Young's modulus": {"bar": "missed, with an error in a change of 20%, against a bar of 13% and 44% for predicting no change", "least_change_taken_as_resolved": "22%"}, "refractive index": {"bar": "missed, with an error in a change of 11%, against a bar of 3.5% and 22% for predicting no change", "least_change_taken_as_resolved": "13%"}, "mean bond length": {"bar": "missed, with an error in a change of 2.7% among films, against a bar of 2% and 22% for predicting no change", "least_change_taken_as_resolved": "4%"}, "mean coordination number": {"bar": "missed, with an error in a change of 13% (15% among films), against a bar of 10% and 69% for predicting no change", "least_change_taken_as_resolved": "17%"}}, "failed": {"Tauc gap, between like materials": "an error in a change of 29%, against a bar of 9% and 24% for predicting no change"}}, "atoms_in_the_cell": {"Ag": 8, "Se": 92}, "density_g_per_cm3": 4.646, "youngs_modulus_gpa": 16.163, "mean_coordination": 2.48, "mean_bond_length_angstrom": 2.474, "formation_energy_ev_per_atom": 0.089, "bulk_modulus_gpa": 13.815, "shear_modulus_gpa": 6.193, "failures": [], "structure_from_the_learned_potential": {"cubic_cell_side_angstrom": 14.073, "positions_angstrom": {"Ag": [[0.582, 3.514, 6.886], [5.751, 1.481, 12.504], [1.607, 4.111, 2.244], [6.278, 10.884, 10.416], [12.708, 5.493, 1.667], [7.24, 2.773, 9.776], [4.182, 6.075, 0.804], [9.749, 6.361, 1.3]], "Se": [[8.785, 13.866, 7.122], [5.397, 5.604, 6.609], [3.995, 12.164, 13.238], [4.276, 9.657, 4.982], [5.872, 4.815, 11.486], [12.001, 5.172, 12.4], [3.077, 3.098, 8.206], [0.832, 5.668, 10.169], [5.79, 8.568, 11.157], [12.941, 5.523, 4.344], [1.956, 1.549, 13.169], [11.918, 1.971, 3.506], [12.727, 13.44, 13.576], [11.282, 12.32, 12.058], [2.188, 1.785, 5.469], [1.209, 5.353, 4.49], [8.591, 4.518, 8.487], [3.641, 4.903, 12.588], [13.438, 11.763, 0.946], [0.906, 5.206, 14.034], [11.139, 1.837, 11.337], [3.85, 5.26, 8.382], [4.351, 3.877, 3.323], [3.714, 0.157, 6.358], [4.912, 10.799, 6.942], [7.159, 7.134, 2.168], [9.897, 2.645, 2.601], [6.282, 11.835, 13.119], [4.372, 9.187, 1.486], [11.601, 11.481, 4.412], [0.523, 13.149, 10.684], [7.789, 0.637, 11.136], [7.932, 13.81, 4.16], [11.808, 12.462, 8.281], [13.136, 8.184, 1.549], [9.568, 9.871, 10.011], [13.208, 1.842, 8.635], [6.843, 13.196, 1.093], [6.323, 1.463, 4.117], [0.747, 1.664, 1.12], [0.577, 9.286, 4.878], [10.7, 8.383, 4.411], [9.362, 9.588, 7.733], [9.759, 6.246, 4.716], [13.834, 3.641, 12.722], [9.336, 1.551, 12.748], [13.328, 10.868, 5.946], [2.074, 0.056, 2.321], [9.852, 11.18, 13.591], [4.245, 13.824, 10.154], [3.862, 2.807, 13.835], [9.803, 13.415, 9.185], [9.76, 1.877, 6.527], [4.224, 5.901, 4.578], [2.511, 7.278, 10.79], [0.868, 11.53, 9.047], [2.664, 7.672, 2.024], [0.058, 9.812, 12.45], [8.719, 6.827, 12.738], [9.258, 12.621, 1.201], [7.886, 9.575, 2.167], [6.165, 12.996, 9.088], [10.685, 4.021, 0.786], [12.826, 8.716, 9.174], [12.469, 8.401, 13.335], [7.417, 8.166, 7.518], [1.895, 8.385, 12.778], [8.093, 3.515, 6.329], [3.316, 11.282, 1.317], [5.586, 1.56, 6.356], [7.404, 6.655, 9.216], [6.352, 12.011, 4.437], [7.676, 4.651, 12.941], [4.56, 2.077, 10.1], [11.043, 8.05, 10.542], [11.057, 4.071, 10.561], [12.43, 12.938, 2.819], [6.741, 1.428, 0.898], [12.665, 7.143, 7.462], [7.953, 10.306, 4.387], [3.758, 9.327, 8.46], [0.827, 0.277, 4.269], [7.474, 6.705, 4.435], [10.762, 8.754, 2.078], [2.344, 10.73, 4.206], [12.181, 3.486, 5.311], [6.987, 8.328, 13.176], [1.156, 1.072, 9.628], [0.722, 6.082, 7.851], [12.658, 0.191, 7.036], [5.989, 4.333, 1.631], [2.959, 10.818, 10.011]]}}, "structure_relaxed_by_dft": {"cubic_cell_side_angstrom": 14.269, "positions_angstrom": {"Ag": [[0.674, 3.541, 6.762], [6.443, 2.049, 12.442], [1.968, 4.191, 2.203], [6.048, 11.16, 10.683], [12.582, 5.636, 1.889], [8.045, 2.955, 10.124], [5.049, 6.364, 0.069], [9.816, 6.544, 1.291]], "Se": [[9.05, 14.079, 7.483], [5.477, 5.568, 6.528], [3.435, 12.411, 13.515], [4.005, 9.652, 5.065], [6.426, 4.647, 11.656], [12.246, 5.506, 12.395], [3.164, 3.21, 8.145], [0.988, 5.662, 10.32], [5.722, 8.723, 11.213], [13.308, 5.602, 4.387], [1.782, 1.7, 13.343], [12.097, 2.105, 3.556], [11.93, 13.405, 14.129], [11.012, 12.217, 12.422], [2.454, 1.806, 5.447], [1.36, 5.279, 4.526], [9.236, 4.607, 8.461], [3.334, 4.968, 12.728], [13.308, 11.879, 1.147], [1.599, 5.729, 14.245], [12.002, 1.791, 11.971], [3.814, 5.434, 8.194], [4.586, 3.99, 3.124], [3.915, 0.213, 6.518], [4.682, 10.848, 6.96], [7.278, 6.998, 2.338], [10.003, 2.74, 2.725], [5.703, 12.18, 13.29], [4.467, 9.575, 1.458], [11.65, 11.57, 4.647], [0.659, 13.516, 11.05], [8.425, 0.63, 11.253], [7.97, 13.748, 4.108], [12.249, 12.62, 8.383], [13.215, 8.281, 1.58], [9.58, 9.998, 10.087], [13.681, 1.718, 8.559], [6.618, 13.702, 0.892], [6.522, 1.332, 4.146], [0.772, 1.916, 1.194], [0.269, 9.144, 4.903], [10.875, 8.429, 4.586], [9.397, 9.491, 7.829], [10.023, 6.239, 4.792], [13.763, 4.562, 13.952], [9.872, 1.633, 12.889], [13.256, 10.676, 6.147], [2.075, 0.128, 2.16], [8.991, 11.172, 13.398], [4.718, 0.382, 10.607], [3.813, 2.809, 13.653], [10.382, 13.811, 9.371], [9.986, 1.721, 6.447], [4.397, 5.966, 4.42], [2.238, 7.607, 10.925], [0.815, 11.61, 9.753], [3.296, 7.557, 1.722], [13.747, 10.005, 12.534], [8.73, 7.265, 13.061], [8.688, 12.38, 1.059], [8.0, 9.515, 2.262], [6.18, 13.293, 9.343], [10.631, 4.119, 0.91], [12.847, 8.643, 9.46], [12.265, 8.502, 13.683], [7.517, 8.062, 7.66], [1.459, 8.811, 12.821], [8.419, 3.447, 6.469], [2.863, 11.278, 1.351], [5.886, 1.456, 6.422], [7.681, 6.283, 9.187], [6.255, 12.057, 4.255], [8.186, 4.946, 13.181], [5.034, 2.509, 9.718], [10.968, 8.183, 10.772], [12.138, 3.793, 10.742], [12.843, 12.965, 3.171], [6.823, 1.792, 0.753], [12.572, 6.947, 7.856], [7.675, 10.245, 4.474], [3.54, 9.507, 8.584], [1.129, 0.235, 4.282], [7.744, 6.681, 4.613], [10.822, 8.877, 2.268], [2.019, 10.611, 4.273], [12.427, 3.605, 5.351], [6.569, 8.365, 13.358], [1.398, 1.022, 9.675], [0.542, 6.082, 8.044], [13.235, 14.26, 7.007], [6.344, 4.485, 1.506], [3.129, 11.013, 10.275]]}}, "run_times": ["melt and quench on the learned potential PET-MAD-S 1.6 (with VASP's single points, to correct its pressure), 6 runs (100 atoms): 6,003 to 8,448 s each on 4 vCPUs (AMD EPYC).", "r²SCAN+rVV10 relaxation in VASP, 6 runs (100 atoms): 1,022 to 2,363 s each on 16 vCPUs (AMD EPYC).", "r²SCAN response to a field in VASP, with no result, 3 runs: 104 to 9,102 s each on 16 vCPUs (AMD EPYC).", "r²SCAN+rVV10 elastic constants in VASP, 6 runs (100 atoms): 876 to 3,050 s each on 16 vCPUs (AMD EPYC, Intel Xeon).", "HSE06 levels in VASP, 4 runs (100 atoms): 209 to 486 s each on 16 vCPUs (AMD EPYC, Intel Xeon).", "r²SCAN optical spectrum in VASP, 4 runs (100 atoms): 503 to 721 s each on 16 vCPUs (AMD EPYC, Intel Xeon).", "r²SCAN response to a field in VASP (100 atoms): 8,758 s on 16 vCPUs (AMD EPYC).", "r²SCAN+rVV10 force constants in VASP (100 atoms): 605 s on 16 vCPUs (AMD EPYC)."]}